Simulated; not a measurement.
{"material": "amorphous Si₇₁H₂₄B₅ at 1.995 g/cm³", "nominal_atomic_percent": {"B": 5.0, "H": 24.0, "Si": 71.0}, "how_its_cells_were_made": "Learned potentials (NEPs) cooled 6 melts of about 119 atoms (starting temperature 2100 to 2500 K) at 4.6 to 80 K/ps, at the stated density. Of several coolings of each, the amorphous one of lowest energy was annealed by the learned potential PET-MAD. The amorphous ones were 6 from NEP89. VASP, in r²SCAN+rVV10 without spin, then relaxed each glass's atoms at 0 K. Springs hindered gas molecules from forming while it was hot. The density is an input. So fast a quench leaves far more dangling bonds than a real film has, and the composition may really crystallise or unmix.", "caution": "Some of these results are doubtful; see the notes after them.", "cell": "Number 3 of 6. One cell's values scatter about the glass's.", "atoms_in_the_cell": {"B": 6, "H": 28, "Si": 84}, "structure": {"method": "A learned potential's quench, last relaxed in r²SCAN+rVV10 by our DFT code.", "cubic_cell_side_angstrom": 12.685, "positions_angstrom": {"B": [[10.41, 3.16, 2.32], [0.86, 8.17, 2.11], [9.05, 11.59, 0.65], [1.06, 8.57, 6.02], [1.5, 4.94, 2.58], [6.68, 9.73, 11.11]], "H": [[1.57, 4.55, 1.42], [0.06, 7.89, 5.98], [11.66, 2.89, 2.62], [0.15, 7.42, 2.75], [7.08, 3.04, 4.26], [7.98, 3.79, 1.12], [9.59, 2.54, 2.95], [9.45, 10.6, 12.65], [9.05, 8.7, 1.28], [12.55, 5.42, 5.8], [8.79, 4.31, 7.08], [5.65, 8.17, 2.88], [9.65, 8.31, 3.76], [9.11, 0.4, 3.95], [8.71, 8.92, 6.7], [6.68, 9.64, 4.27], [9.45, 7.31, 7.38], [8.0, 11.29, 1.15], [0.18, 8.36, 1.12], [9.58, 6.44, 1.97], [3.75, 8.55, 4.86], [10.41, 4.34, 2.52], [6.45, 10.21, 1.89], [2.78, 8.82, 10.46], [3.7, 6.9, 2.37], [12.24, 5.57, 1.0], [0.38, 4.94, 3.03], [5.66, 4.0, 2.65]], "Si": [[12.65, 1.96, 12.3], [6.49, 0.81, 12.22], [6.29, 12.64, 3.58], [2.23, 6.28, 8.36], [10.72, 7.09, 8.11], [7.72, 4.25, 12.4], [6.65, 1.82, 4.99], [2.06, 12.62, 10.22], [7.6, 11.49, 6.36], [9.77, 3.88, 11.23], [12.58, 10.65, 11.86], [10.18, 3.79, 7.31], [1.38, 1.58, 3.55], [7.67, 6.65, 10.0], [4.5, 2.04, 6.03], [11.72, 1.93, 3.96], [11.18, 0.31, 9.04], [1.43, 2.86, 7.6], [4.42, 11.54, 4.54], [11.81, 9.1, 8.76], [8.62, 10.46, 11.17], [4.77, 11.85, 8.62], [5.77, 8.28, 12.4], [10.57, 1.92, 6.01], [11.07, 10.93, 5.31], [12.57, 0.08, 10.89], [1.89, 7.47, 0.31], [10.85, 9.4, 10.9], [2.91, 0.53, 5.08], [4.25, 4.16, 0.0], [0.09, 6.07, 12.38], [3.48, 8.21, 9.08], [2.42, 11.23, 8.39], [7.65, 10.77, 4.16], [12.49, 1.12, 7.17], [2.28, 6.73, 2.86], [1.38, 8.97, 7.95], [10.86, 7.27, 11.8], [0.53, 4.12, 11.12], [6.03, 5.39, 8.82], [1.22, 0.76, 1.35], [5.34, 0.94, 1.63], [10.12, 2.55, 9.3], [5.61, 11.47, 10.89], [5.73, 6.45, 6.72], [8.94, 0.72, 12.43], [5.99, 3.0, 11.54], [3.43, 5.97, 6.38], [3.37, 12.43, 1.21], [5.39, 10.79, 6.65], [2.55, 7.67, 5.02], [10.49, 2.53, 0.37], [5.36, 9.19, 1.83], [8.04, 1.68, 8.74], [2.95, 3.74, 5.87], [10.54, 12.65, 3.78], [5.46, 8.59, 7.64], [1.99, 9.57, 11.81], [4.03, 6.59, 12.24], [4.71, 1.5, 8.27], [4.52, 3.16, 2.16], [0.62, 10.32, 5.11], [6.21, 3.04, 9.22], [10.5, 11.19, 1.98], [7.39, 6.59, 12.34], [3.55, 10.52, 2.61], [3.96, 5.82, 10.0], [10.72, 10.9, 7.69], [1.39, 12.14, 6.45], [3.41, 11.47, 11.78], [9.27, 7.31, 0.8], [1.29, 9.99, 2.86], [2.57, 3.57, 3.51], [8.88, 0.02, 10.21], [2.82, 3.83, 10.87], [8.3, 1.04, 6.5], [0.53, 4.67, 8.79], [8.58, 9.96, 7.77], [11.82, 5.39, 7.11], [7.12, 8.86, 9.32], [9.92, 6.01, 10.08], [9.76, 9.8, 3.72], [0.08, 11.36, 1.42], [2.75, 2.0, 9.35]]}}, "density": {"method": "It's an input.", "g_per_cm3": 2.0}, "pressure": {"method": "The static pressure at that density, in r²SCAN+rVV10 by our DFT code.", "known_error": "It was within 1.5 GPa of VASP's in 19 films. It depends on the quench, and isn't a prediction of a deposited film's stress.", "gpa": -0.5}, "thermal_conductivity": {"method": "Calculated by the harmonic theory of Allen and Feldman, in r²SCAN+rVV10 without spin, by our plane-wave PAW DFT code. That relaxed the cell's atoms again at its volume, to 0.003 eV/Å, and found its force constants by perturbation theory, at 500 eV and the k-point (¼, ¼, ¼). They were interpolated to 4×4×4 wavevectors, with the long-ranged forces of the Born charges. A mode's diffusivity sums its couplings to the others by the heat flux, and we gave that sum's delta function a Gaussian's standard deviation of 1.1 meV, which is four spacings of the lower half of the modes. The modes have Bose–Einstein statistics, and the structure is frozen at every temperature. Anharmonicity, the long free paths of sound waves, any electrons' heat and a film's interfaces are left out.", "known_error": "It failed its check, and can read far too low. For 17 films of silicon nitride, silicon and carbon at room temperature, it gave a median 0.7 of the measured value, and 0.4 to 1.0 for eight in ten. It told them apart no better than one constant does. Hydrogenated silicon came out at a third of the measured value, and a bulk diamond-like carbon at under a tenth. Three carbon films read 0.8 to 1.5 at room temperature, and 0.4 to 0.9 at 100 K.", "cautions": ["Some of these results are doubtful; see the notes after them."], "at_300_k_w_per_m_k": 0.563, "along_x_y_and_z_at_300_k_w_per_m_k": [0.547, 0.582, 0.561], "by_temperature_w_per_m_k": {"100 K": 0.354, "150 K": 0.453, "200 K": 0.509, "250 K": 0.542, "300 K": 0.563, "400 K": 0.587, "500 K": 0.599, "600 K": 0.605}, "notes_on_the_results": {"cautions": ["In this cell, halving or doubling the Gaussian changes the value at 100 K by 12%."]}}, "dielectric_response": {"method": "Perturbation theory in r²SCAN+rVV10 by our DFT code, on a shifted 2×2×2 mesh, with the ions' part from the harmonic modes at Γ. One soft mode can dominate that part in a cell.", "known_error": "These weren't checked against measurements, and defect levels in a quenched cell's gap can inflate them. In 16 cells the electronic constant was a median 7% above that of a method in VASP, and the static one 11%.", "electronic_dielectric_constant": 14.3, "static_dielectric_constant": 17.4, "mean_born_charges_e": {"B": -1.01, "H": -0.57, "Si": 0.26}}, "notes_on_the_results": {"caution": ["Some or all of this glass's cells have partly unmixed, into domains about as wide as a cell. So the values can depend on the cell's size, and needn't be a uniform glass's."]}, "run_times": ["r²SCAN+rVV10 relaxation, perturbation theory with a field and Allen–Feldman sums in our DFT code (118 atoms): 1,875 s on 16 vCPUs (AMD EPYC)."]}